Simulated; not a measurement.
{"formula": "CaGaSb", "space_group": "Pnma", "property": "refractive index and optical absorption", "method": {"name": "r²SCAN+rVV10 by independent particles, moved to HSE06's gap, without excitons, local fields, phonons or spin–orbit coupling", "program": "dft", "known_error": "In our tests on 54 crystals with direct gaps over 1.2 eV, it missed the refractive index measured below the gap by 3% on average, while Abbe numbers were about a quarter too high, and absorption near the edge was often only half the measured."}, "notes": ["If p, d or f levels of Sb form a band edge, spin–orbit coupling mixes them, which can shrink the spread between polarisations.", "Coordinates of k are in the reciprocal axes of the conventional cell."], "caution": "The crystal's structure or ground state is in some doubt; see the notes after the results.", "values": {"refractive_index_at_long_wavelengths": 4.07, "electronic_permittivity": 16.5, "refractive_index_at_589_nm": 4.71, "refractive_index_at_589_nm_by_polarisation": {"along a": 4.25, "along b": 5.2, "along c": 4.67}, "birefringence_at_long_wavelengths": 0.432, "birefringence_at_589_nm": 0.951, "abbe_number": null, "onset_of_direct_absorption_at_1_per_μm_eV": 0.82, "onset_above_band_gap_eV": 0.39, "onset_of_direct_absorption_at_10_per_μm_eV": 1.45, "direct_absorption_at_589_nm_per_μm": 37, "efficiency_of_an_ideal_solar_cell_0.5_μm_thick_by_direct_absorption_percent": 8.5}, "structure": {"cell": {"a": 11.634, "b": 4.244, "c": 6.723}, "sites": [["Ca", "4c", 0.0723, 0.25, 0.254], ["Ga", "4c", 0.1296, 0.25, 0.705], ["Sb", "4c", 0.3213, 0.25, 0.4513]], "relaxed_in": "r²SCAN+rVV10", "starting_structure": "a calculated one from the Alexandria database"}, "ground_state": {"method": "r²SCAN+rVV10", "program": "dft", "energy_above_hull_meV_per_atom": 124, "magnetic_order": "none"}, "notes_on_the_results": {"notes": ["Every transition is moved up by 0.17 eV, which makes the least direct gap 0.80 eV, as in HSE06. The band gap in HSE06 is 0.42 eV, and without phonons nothing is absorbed between the two.", "The transition across r²SCAN+rVV10's least direct gap, at a point near k = (0, 0, 0.28), is allowed: its Kane energy 2|p|²/m is 2.23 eV, as a mean over polarisations (0.00 along a, 0.00 along b and 6.7 along c).", "Some polarisation reaches 1 per μm at 0.80 eV, and at 1.16 eV all of them do, a spread of 0.37 eV. By axis, it is first reached at 0.83 eV along a, 1.16 eV along b and 0.80 eV along c.", "Up to 8 eV, the mean ε₂, smoothed by 0.1 eV, has peaks of 6.6 at 1.1 eV and 24 at 3.2 eV.", "Light of 589 nm lies above the direct gap, so the index there is the real part of a complex one, which we haven't tested and which can change fast with the wavelength. The mean index doesn't rise from 656 nm to 486, where it is 4.82 and 4.28, so it has no Abbe number.", "Sunlight (AM1.5G) offers 66.8 mA/cm² above the band gap of 0.42 eV, of which a film 500 nm thick on a mirror, with no reflection at its front, absorbs 53.7 by direct transitions. With only the radiative loss of a perfect absorber with that gap, a film's efficiency would be 8.5%.", "The onsets share the error of HSE06's gap. In our tests on 27 semiconductors to which it gave under 1 eV, HSE06 missed the measured gap by 0.2 eV on average.", "The remaining notes are on the crystal's structure and ground state.", "The crystal lies 124 meV per atom above another structure of this formula, one from Alexandria in space group Cmcm.", "In r²SCAN+rVV10, a gap as narrow as this crystal's is often half the real one, or less."]}, "run_times": {"this_property": ["HSE06 single point with band energies (12 atoms, 48 k-points, bands at 5 k-points): 25 s on 16 vCPUs (AMD EPYC).", "r²SCAN+rVV10 single point with independent-particle optics (12 atoms, 96 k-points, 48-point k-mesh for the optics, 156 bands, k·p interpolation between the k-points): 70 s on 4 vCPUs (AMD EPYC).", "r²SCAN+rVV10 single point with independent-particle optics (12 atoms, 96 k-points, 1 k-point for the optics, 39 empty bands): 32 s on 4 vCPUs (AMD EPYC).", "Together these used 13 vCPU-minutes."]}}